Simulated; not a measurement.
{"formula": "PbTe", "space_group": "Fm-3m", "property": "the elastic constants, and the bulk, shear and Young's moduli", "method": {"name": "small strains, starting from the crystal as relaxed in PBE", "program": "our DFT code", "run_in": "PBE", "as_run": ["Our DFT code strained the relaxed crystal, in PBE."], "in_general": "The cell is strained slightly along each independent direction, its atoms are relaxed, and the elastic constants are read from the stresses, in the ground state's own method and magnetic order. The moduli are Hill's means for a dense polycrystal at 0 K. They say how a perfect crystal gives at first, and nothing of when it yields or breaks. Our DFT code, VASP or ABINIT gives the forces and stresses, and our own scripts fit the constants to them. Outside our DFT code they also relax the atoms, and they correct VASP's stress for its cutoff."}, "notes": ["Our DFT code strained the relaxed crystal, in PBE."], "caution": "Some of these results are doubtful; see the notes after them.", "structure": {"cell": {"a": 6.569}, "sites": [["Pb", "4a", 0, 0, 0], ["Te", "4b", 0.5, 0.5, 0.5]], "relaxed_in": "PBE", "starting_structure": "a measured one from the Crystallography Open Database"}, "values": {"bulk_modulus_in_GPa": 39, "shear_modulus_in_GPa": 24, "Young's_modulus_in_GPa": 60}, "notes_on_the_results": {"notes": ["Elastic constants in GPa (atoms relaxed under strains of about 1%): C₁₁ = 105, C₁₂ = 5.6, C₄₄ = 14.2.", "A polycrystal, by Hill's mean: bulk modulus 38.6 GPa, shear modulus 24.0 GPa, Young's modulus 59.7 GPa, Poisson's ratio 0.24. The crystal is so anisotropic that the mean is only a rough guide, since Reuss's and Voigt's bounds put the shear modulus between 19.8 and 28.3 GPa."]}, "run_times": {"this_calculation": ["Our DFT code, PBE relaxation in a fixed cell for the elastic constants, 2 runs (2 atoms, 9×9×9 k-mesh, 1 step): 3 s each on 4 vCPUs (Intel Xeon)."]}}